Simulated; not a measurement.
{"material": "Hf0.5Zr0.5O2 with Ba on 6.25% of the cation sites and compensating vacancies on 3.12% of the O sites, as a (111) film at -2% biaxial strain", "series": ["Hf0.5Zr0.5O2 with n Ba on cation sites and n anion vacancies, in a cell of 32 formula units, as a (111) film at -2% strain: the number n changes", "Hf0.5Zr0.5O2 with 2 X on cation sites and 2 anion vacancies, in a cell of 32 formula units, as a (111) film at -2% strain: the element X changes", "Hf0.5Zr0.5O2 with 2 Ba on cation sites and 2 anion vacancies, in a cell of 32 formula units, as a (111) film: the strain changes", "Fluorite oxides with 2 Ba on cation sites and 2 anion vacancies, in a cell of 32 formula units, as a (111) film at -2% strain: the host changes"], "method": "Plane-wave PAW DFT in our DFT code, with static nuclei, in a neutral periodic cell of 32 formula units, Hf15Zr15Ba2O62. Structures were searched with the learned potential PET-MAD, which also proposed the steps, and relaxed on r²SCAN+rVV10's forces at the k-point (¼, ¼, ¼). Values in r²SCAN, PBEsol and LDA are each relaxed again in that functional, on its own lattice, and HSE06's are single points on the r²SCAN+rVV10 structures. Energies, gaps and charges are taken on four k-points that include Γ, after a search for lower electronic states, which also tries spin in the main method, and in the others if the gap is narrow. A gap is between the last filled and the first empty level there, a defect's included. The smooth cutoff is centred at 570 eV, or 510 eV in HSE06. The film is a bulk cell with no surfaces, whose plane is held at this strain from the same composition's stress-free polar phase (positive is tensile). It can stretch and shear out of that plane. The polar phase's long axis is a, its polar and spacer layers alternate along b, and its polar axis is c. Space groups are those of the pure oxides. Each phase was tested for a plateau by relaxing its atoms further, towards 0.001 eV/Å, and then its cell if they moved, and any fall of over 0.5 meV per formula unit was kept. The cations are in one fixed quasi-random arrangement. Coordinations are Hoppe's effective ones, with their weighted bond lengths. PET-MAD tried each compensating vacancy or guest anion on each site in turn, separately in each stress-free phase. With several such vacancies that reaches only a few of their arrangements, so a phase's lowest one may lie several to tens of meV per formula unit under the one that is given. The search for the tetragonal phase leans against forms in which Hf and Zr lose their eighth bond, and of two searches for a sevenfold phase, one that keeps it whole is preferred to one that half collapses. Each rival phase is clamped to the same plane, in the lowest of the orientations that fit it best. The polar phase has the film's named orientation, and is listed again in its own lowest one, which is the fair match for its rivals. Lattices are in the first one's axes. The orientations that are tried follow the pure phase's shape and symmetry, so with dopants or vacancies an untried one can lie lower. The other methods keep the main one's orientations, which needn't be their lowest, as the functionals differ in how far they favour a denser one. A phase that wasn't found may last in an orientation that fits less well. Two cells' levels are lined up by the mean electrostatic potential at their O atoms. There is no vibrational, surface or interface energy.", "known_errors": ["The checks against measurements give mean differences, for r²SCAN+rVV10 unless another method is named. Our marks were set beforehand. A value's is in brackets, and changes between compositions or stresses have to be within 50% of their size, with 80% going the right way.", "The polar phase's lattice constants, against measured ones of HfO2 with Ce, Y or Zr and of ZrO2: 0.6% off on 16 values (mark 1%). This met our marks.", "The HSE06 gap, against a film of Hf0.5Zr0.5O2: 6% too high on 1 value (mark 10%). This met our marks.", "The tetragonal phase's energy over the monoclinic's at 0 K, against the heats of that change in hot HfO2 and ZrO2: 28% too high on 2 values (mark 30%); the change is 98% off. This missed our marks.", "Whether the dopants with which one lab found a high remanent polarisation (Y, La, Sr, Ba, Nd, Sm and Er) favour polar over monoclinic HfO2, at 6.25%, more than those with a low one (Al, Ga, In, Mg, Co and Ni): 42 of 42 pairs go the right way. This met our marks. The order within either group wasn't tested.", "Which way HfO2's phases move with more Y, Sr, Ba, Mg or Ce, against experiment: 5 of 6 go the right way. This met our marks. The wrong one is Mg's.", "Other dopants weren't checked, nor the effects of vacancies or strain.", "VASP's r²SCAN+rVV10 differs by 6% on 23 energies (of 36 meV per formula unit on average).", "In undoped crystals, on 33 energies (of 47 meV per formula unit on average), the differences from the RPA are 6% for r²SCAN+rVV10, 33% for r²SCAN, 13% for PBEsol, 35% for LDA and 50% for HSE06.", "A doped cell's stress-free phases are searched twice, the second time harder. So a lower form may remain.", "Another quasi-random arrangement of the dopants changed 84 energies between phases by 24% on average, and 28 meV per formula unit at most."], "doubts": ["Some of these results are doubtful; see the notes after them."], "phases": {"polar orthorhombic (Pca2₁)": {"search": "PET-MAD relaxed 17 starts, of which 17 kept this phase, and r²SCAN+rVV10 refined 1.", "lowest_sites_found": [{"what": "anion vacancy", "bonded_sites": ["Ba", "Hf", "Zr"], "nearest_dopant_A": 2.0, "nearest_vacancy_A": 6.8}, {"what": "anion vacancy", "bonded_sites": ["Ba", "Hf", "Zr"], "nearest_dopant_A": 2.1, "nearest_vacancy_A": 6.8}]}, "monoclinic (P2₁/c)": {"search": "PET-MAD relaxed 18 starts, of which 18 kept this phase, and r²SCAN+rVV10 refined 2.", "lowest_sites_found": [{"what": "anion vacancy", "bonded_sites": ["Ba", "Hf", "Zr"], "nearest_dopant_A": 2.1, "nearest_vacancy_A": 7.2}, {"what": "anion vacancy", "bonded_sites": ["Ba", "Hf", "Zr"], "nearest_dopant_A": 2.1, "nearest_vacancy_A": 7.2}]}, "antipolar orthorhombic (Pbca)": {"search": "PET-MAD relaxed 20 starts, of which 19 kept this phase, and r²SCAN+rVV10 refined 2.", "lowest_sites_found": [{"what": "anion vacancy", "bonded_sites": ["Ba", "Hf", "Zr"], "nearest_dopant_A": 2.0, "nearest_vacancy_A": 6.4}, {"what": "anion vacancy", "bonded_sites": ["Ba", "Hf", "Hf"], "nearest_dopant_A": 2.0, "nearest_vacancy_A": 6.4}]}, "tetragonal (P4₂/nmc)": {"search": "PET-MAD relaxed 19 starts, of which 17 kept this phase, and r²SCAN+rVV10 refined 1.", "lowest_sites_found": [{"what": "anion vacancy", "bonded_sites": ["Ba", "Hf", "Zr", "Zr"], "nearest_dopant_A": 2.0, "nearest_vacancy_A": 5.7}, {"what": "anion vacancy", "bonded_sites": ["Ba", "Hf", "Hf", "Zr"], "nearest_dopant_A": 2.1, "nearest_vacancy_A": 5.7}]}, "best-oriented polar": {"search": "PET-MAD relaxed 20 starts, of which 20 kept this phase, and r²SCAN+rVV10 refined 2."}, "non-polar orthorhombic (Pbcn)": {"not_found": "It wasn't found without stress, so it wasn't tried as a film."}}, "notes_on_the_results": {"doubts": ["The cell that is listed as tetragonal is so only on average. It has distorted with the cell's own period, and only 18% of the Hf and Zr that could have eight bonds keep them. An undistorted tetragonal phase would lie higher."]}, "run_times": ["one phase's search with PET-MAD, and its r²SCAN+rVV10 relaxations in our DFT code, 4 runs (94 atoms): 1,306 to 2,038 s each on 4 vCPUs (AMD EPYC).", "one phase's search with PET-MAD, and its r²SCAN+rVV10 relaxations in our DFT code, 6 runs (94 atoms): 1,287 to 5,390 s each on 8 vCPUs (AMD EPYC).", "tighter r²SCAN+rVV10 relaxations of the phases in our DFT code, 6 runs (94 atoms): 55 to 125 s each on 8 vCPUs (AMD EPYC 9755, Intel Xeon).", "one phase's r²SCAN+rVV10 relaxations in our DFT code as a clamped film, with starts and steps from PET-MAD, 5 runs (94 atoms): 216 to 586 s each on 8 vCPUs (AMD EPYC, AMD EPYC 9755, Intel Xeon).", "r²SCAN+rVV10 single points in our DFT code, with a search for lower electronic states and Bader charges (94 atoms): 1,419 s on 8 vCPUs (AMD EPYC 9755).", "the phases, bands and saddle relaxed again in r²SCAN, in our DFT code, with steps from PET-MAD (94 atoms): 1,152 s on 8 vCPUs (AMD EPYC 9755).", "tighter r²SCAN relaxations of the phases in our DFT code (94 atoms): 323 s on 8 vCPUs (AMD EPYC 9755).", "r²SCAN single points in our DFT code, with a search for lower electronic states (94 atoms): 659 s on 8 vCPUs (AMD EPYC 9755).", "the phases, bands and saddle relaxed again in PBEsol, in our DFT code, with steps from PET-MAD (94 atoms): 1,007 s on 8 vCPUs (AMD EPYC 9755).", "tighter PBEsol relaxations of the phases in our DFT code (94 atoms): 230 s on 8 vCPUs (AMD EPYC 9755).", "PBEsol single points in our DFT code, with a search for lower electronic states (94 atoms): 197 s on 8 vCPUs (AMD EPYC 9755).", "the phases, bands and saddle relaxed again in LDA, in our DFT code, with steps from PET-MAD (94 atoms): 924 s on 8 vCPUs (AMD EPYC 9755).", "tighter LDA relaxations of the phases in our DFT code (94 atoms): 203 s on 8 vCPUs (AMD EPYC 9755).", "LDA single points in our DFT code, with a search for lower electronic states (94 atoms): 202 s on 8 vCPUs (AMD EPYC 9755).", "HSE06 single points in our DFT code, with a search for lower electronic states (94 atoms): 58 s on one H100."]}